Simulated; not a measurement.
{"formula": "Er2Sn2O7", "space_group": "Fd-3m", "property": "Bader charges", "method": {"name": "r²SCAN, with Bader's analysis of the density", "program": "our DFT code", "known_error": "In our tests on ten compounds of lanthanides with 4f in the core, our DFT code's charge on the lanthanide was 0.03 to 0.08 e higher than VASP's, and no other element's differed by more."}, "notes": ["Sites are numbered by element in the order of the structure's list, and are given only where an element's atoms differ by 0.05 e or more.", "A Bader charge is not an oxidation state: in a salt it's usually smaller, and in an alloy it also counts how the atoms share the space.", "Our own script averages the atoms' charges, and gives any maximum of the density on a bond between two like atoms of a non-metal or metalloid to those atoms.", "The values leave out spin–orbit coupling.", "The remaining notes are on the crystal's structure and ground state.", "Er is calculated as trivalent, with its 4f electrons held in the core, so their moment and levels are left out. Its PAW file is pslibrary's, regenerated with an added f projector that was set by agreement with VASP.", "The gap in r²SCAN is usually too narrow, but the 4f levels that are left out, above all Pr's and Tb's, can really lie inside a wide gap, and make the real one narrower still.", "The ground state's values with spin–orbit coupling are our DFT code's without it, plus the changes that VASP finds in r²SCAN, since our DFT code can't add it with our PAW files that hold 4f electrons in the core."], "values": {"mean_charges_e": {"Er": 2.25, "Sn": 2.58, "O": -1.38}, "charges_of_unlike_sites_e": {"O1": -1.44, "O2": -1.37}, "mean_basin_volumes_Å3": {"Er": 12.8, "Sn": 9.9, "O": 13.2}}, "structure": {"origin_choice": 2, "cell": {"a": 10.328}, "sites": [["Er", "16c", 0, 0, 0], ["Sn", "16d", 0.5, 0.5, 0.5], ["O", "8a", 0.125, 0.125, 0.125], ["O", "48f", 0.4105, 0.125, 0.125]], "relaxed_in": "r²SCAN", "starting_structure": "a calculated one from the Materials Project"}, "ground_state": {"method": "r²SCAN", "program": "our DFT code", "energy_above_hull_meV_per_atom": 0, "magnetic_order_without_4f_moments": "none"}, "run_times": {"this_property": ["Our DFT code, r²SCAN single point with Bader charges (22 atoms, 5×5×5 k-mesh): 21 s on 4 vCPUs (AMD EPYC)."]}}